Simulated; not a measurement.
{"material": "Al0.75Sc0.25N with Be on 12.5% of the cation sites and compensating vacancies on 4.17% of the N sites, stress-free", "wanted": "its permittivity, stiffness and piezoelectric constants", "series": ["Wurtzites with 6 Be on cation sites and 2 anion vacancies, in a cell of 48 formula units, stress-free: the host changes", "Al0.75Sc0.25N with 6 X on cation sites and 2 anion vacancies, in a cell of 48 formula units, stress-free: the element X changes", "Al0.75Sc0.25N with 3n Be on cation sites and n anion vacancies, in a cell of 48 formula units, stress-free: the number n changes"], "method": "Plane-wave PAW DFT in our DFT code, at 0 K, in a neutral periodic cell of 48 formula units, Al30Sc12Be6N46, with a smooth cutoff centred at 570 eV (510 in HSE06). Structures were searched with the learned potential PET-MAD, and relaxed on the forces of r²SCAN+rVV10. The cations are in one fixed quasi-random arrangement. Vacancies and guest anions are on the lowest sites that a search of the stress-free phase found. The cell's a and c are relaxed, and it keeps its hexagonal shape. Values in r²SCAN, PBEsol, LDA and HSE06 are each relaxed again in that functional, on its own lattice. Gaps are between the last filled and the first empty level on four k-points that include Γ, after a search for lower electronic states. Optical permittivities and Born charges are by perturbation theory, on k-points that our DFT code refines. The ions' harmonic response, the stiffness and the Berry phases are by finite differences on the k-point (¼, ¼, ¼), and in HSE06 on those four points.", "definitions": "Permittivities are relative and at fixed strain, stiffnesses are at fixed field, and piezoelectric constants are the proper ones. All are those of one domain, with no part from moving walls, hopping defects or a change of phase. Axis 3 is c, from a cation to the anion that it bonds along c, and the tensors are averaged about it. d33f = e33/C33 and e31f = e31 − e33·C13/C33 are a clamped film's, kt² = e33²/(e33² + ε₀·ε33·C33), and the sound speed is the longitudinal one at open circuit. The effective polar frequency is that at which one vibration with all the Born charges' strength would give the ions' part of the permittivity. The shifts are means along axis 3, for a field or a strain along it, and linearity is tested only there. Coordinations are Hoppe's effective ones.", "known_errors": ["Mean errors of r²SCAN+rVV10 against measurements at room temperature, with marks that were set beforehand: undoped wurtzites' stiffness, 5% on 15 values (mark 10%); undoped wurtzites' piezoelectric constants, 17% on 6 values (mark 20%); undoped wurtzites' static permittivity, 8% on 5 values (mark 15%); AlScN's stiffness, 5% on 14 values (mark 10%) and 8% on 6 changes with doping (mark 50%); AlScN's piezoelectric constants e, 10% on 11 values (mark 20%) and 22% on 2 changes with doping (mark 50%); AlScN's piezoelectric constants d, 13% on 7 values (mark 30%); d33 in wurtzite alloys other than AlScN, 57% on 4 values (mark 30%), which misses; their gain in d33, 37% on 6 changes with doping (mark 50%); AlN alloys' coupling, 36% on 7 values (mark 30%) and 65% on 2 changes with doping (mark 50%), which misses; AlN alloys' sound speed, 6% on 5 values (mark 7%) and 20% on 3 changes with doping (mark 50%); AlN alloys' static permittivity, 19% on 8 values (mark 20%); wurtzites' optical permittivity, 12% on 11 values (mark 10%) and 37% on 5 changes with doping (mark 50%), which misses.", "For AlN and its alloys alone, the sizes were off by these amounts: static permittivity −35 to +15% (9 values); constants e −13 to +24% (14 values); constants d −22 to +28% (9 values); coupling −4 to +94% (7 values); stiffness −16 to +14% (19 values); optical permittivity −6 to −3% (3 values).", "Most alloys' measured values are films' or resonators', and laboratories differ by up to about half, so that error may not all be the method's. Strained films, GaN's piezoelectric constants and hosts other than AlN, GaN and ZnO weren't checked against measurements.", "Against denser k-meshes, in three alloys, the semilocal permittivities, stiffnesses and e33 moved by 0.2% at most, and the shears' e by under 2%.", "In 8 polar cells VASP, along our DFT code's patterns of shifts, differed on average by 12.6% in the ions' part of ε33, 1.2% in e33 and 0.3% in C33.", "In 12 nitride alloys, the standard deviation between two or three quasi-random arrangements was 0 to 8% in e33, 1 to 12% in d33f and 0 to 5% in ε33."], "doubts": ["Some of these results are doubtful; see the notes after them."], "phases": {"wurtzite": {"static_permittivity_33": {"r²SCAN+rVV10": 15.23, "PBEsol": 14.63, "LDA": 14.38, "HSE06": 21.43}, "static_permittivity_11": {"r²SCAN+rVV10": 9.58, "PBEsol": 10.15, "LDA": 9.96, "HSE06": 9.42}, "optical_permittivity_33": {"r²SCAN+rVV10": 5.06, "PBEsol": 5.55, "LDA": 5.5, "HSE06": 4.79}, "optical_permittivity_11": {"r²SCAN+rVV10": 4.84, "PBEsol": 5.27, "LDA": 5.22, "HSE06": 4.6}, "e33_C_per_m2": {"r²SCAN+rVV10": 1.83, "PBEsol": 2.41, "LDA": 2.58, "HSE06": -0.2}, "e31_C_per_m2": {"r²SCAN+rVV10": -0.67, "PBEsol": -0.62, "LDA": -0.66, "HSE06": -1.17}, "e15_C_per_m2": {"r²SCAN+rVV10": -0.17, "PBEsol": -0.17, "LDA": -0.18, "HSE06": -0.19}, "d33_pm_per_V": {"r²SCAN+rVV10": 17.3, "PBEsol": 25.1, "LDA": 27.5, "HSE06": 4.8}, "d31_pm_per_V": {"r²SCAN+rVV10": -6.4, "PBEsol": -8.8, "LDA": -9.6, "HSE06": -4.0}, "d15_pm_per_V": {"r²SCAN+rVV10": -1.8, "PBEsol": -1.9, "LDA": -2.0, "HSE06": -2.0}, "d33f_pm_per_V": {"r²SCAN+rVV10": 9.54, "PBEsol": 13.58, "LDA": 14.32, "HSE06": -1.68}, "e31f_C_per_m2": {"r²SCAN+rVV10": -1.79, "PBEsol": -2.2, "LDA": -2.44, "HSE06": -1.0}, "thickness_coupling_kt2_percent": {"r²SCAN+rVV10": 11.5, "PBEsol": 20.2, "LDA": 22.5, "HSE06": 0.2}, "C33_GPa": {"r²SCAN+rVV10": 192, "PBEsol": 177, "LDA": 180, "HSE06": 121}, "C11_GPa": {"r²SCAN+rVV10": 291, "PBEsol": 274, "LDA": 286, "HSE06": 288}, "C12_GPa": {"r²SCAN+rVV10": 133, "PBEsol": 131, "LDA": 140, "HSE06": 128}, "C13_GPa": {"r²SCAN+rVV10": 117, "PBEsol": 117, "LDA": 124, "HSE06": 99}, "C44_GPa": {"r²SCAN+rVV10": 95, "PBEsol": 89, "LDA": 93, "HSE06": 95}, "sound_speed_along_c_km_per_s": {"r²SCAN+rVV10": 8.21, "PBEsol": 8.32, "LDA": 8.4, "HSE06": 6.15}, "gap_eV": {"r²SCAN+rVV10": 2.49, "PBEsol": 2.18, "LDA": 2.16, "HSE06": 3.44}, "lattice_constants_A": {"r²SCAN+rVV10": [3.203, 4.961], "PBEsol": [3.21, 4.943], "LDA": [3.186, 4.888], "HSE06": [3.203, 4.969]}, "no_value": {"r²SCAN": "It had 1 of its 24 columns turn over. It ended with a mean buckling of 0.54 Å, 0 columns flat, and its atoms 0.23 Å rms sideways from their sites."}, "what_explains_them_in_r²SCAN+rVV10": {"c_over_a": 1.549, "mean_u": 0.3923, "least_and_most_buckling_of_a_column_A": [-0.01, 0.93], "volume_per_cation_site_A3": 22.05, "density_g_per_cm3": 3.213, "by_element": {"Al": {"coordination": 3.9, "bond_A": 1.893, "bader_charge_e": 2.49, "born_charge_11_33_e": [2.58, 2.68], "shift_against_N_pm_per_MV_per_cm": 0.28, "shift_against_N_pm_per_percent_of_strain": 1.1}, "Be": {"coordination": 3.2, "bond_A": 1.736, "bader_charge_e": 1.72, "born_charge_11_33_e": [1.78, 1.7], "shift_against_N_pm_per_MV_per_cm": 0.88, "shift_against_N_pm_per_percent_of_strain": -1.66}, "Sc": {"coordination": 3.9, "bond_A": 2.076, "bader_charge_e": 1.89, "born_charge_11_33_e": [3.0, 3.31], "shift_against_N_pm_per_MV_per_cm": 0.66, "shift_against_N_pm_per_percent_of_strain": 1.77}, "N": {"coordination": 3.7, "bond_A": 1.896, "bader_charge_e": -2.34, "born_charge_11_33_e": [-2.69, -2.83]}}, "largest_shear_stress_that_the_held_shape_leaves_GPa": 1.4, "vacancies'_and_guest_anions'_sites": [{"what": "anion vacancy", "bonded_sites": ["Al", "Al", "Be", "Sc"], "nearest_dopant_A": 1.9, "nearest_vacancy_A": 3.2}, {"what": "anion vacancy", "bonded_sites": ["Al", "Al", "Be", "Be"], "nearest_dopant_A": 1.9, "nearest_vacancy_A": 3.2}], "effective_polar_frequency_11_33_per_cm": [597, 427], "ions'_part_of_the_permittivity_33": {"linear": 10.17, "between fields of ±1 MV/cm": 10.45}, "with_the_ions_clamped": {"e33_C_per_m2": -0.43, "C33_GPa": 358}, "ions'_part_of_e33_C_per_m2": {"linear": 2.26, "between strains of ±0.5%": 1.97}}}}, "changes": {"from": "AlN with Sc on 25% of the cation sites, stress-free", "the wurtzite phase's static permittivity along c": {"r²SCAN+rVV10": 3.26, "PBEsol": 1.83, "LDA": 1.8, "HSE06": 9.57, "methods_agree_on_the_sign": "yes"}, "the wurtzite phase's e33, in C/m²": {"r²SCAN+rVV10": -0.42, "PBEsol": 0.05, "LDA": 0.09, "HSE06": -2.47, "methods_agree_on_the_sign": "no"}, "the wurtzite phase's d33 with its plane clamped, in pm/V": {"r²SCAN+rVV10": 0.48, "PBEsol": 3.03, "LDA": 3.48, "HSE06": -10.88, "methods_agree_on_the_sign": "no"}, "the wurtzite phase's thickness coupling kt², in %": {"r²SCAN+rVV10": -4.6, "PBEsol": 2.2, "LDA": 3.0, "HSE06": -16.4, "methods_agree_on_the_sign": "no"}, "the wurtzite phase's C33, in GPa": {"r²SCAN+rVV10": -56, "PBEsol": -47, "LDA": -50, "HSE06": -125, "methods_agree_on_the_sign": "yes"}}, "r²SCAN+rVV10_structure_of_the_wurtzite_phase": {"cell_A": [[9.61, 0.0, 0.0], [0.0, 11.097, 0.0], [0.0, 0.0, 9.923]], "fractional_positions": {"Al": "0.9965 0.0066 0.9982; 0.1595 0.2503 0.9935; 0.9998 0.1638 0.2485; 0.1656 0.4199 0.1748; 0.9913 0.9945 0.5002; 0.9900 0.1666 0.7465; 0.9971 0.5075 0.9868; 0.1558 0.9185 0.2522; 0.9528 0.3774 0.6202; 0.1922 0.7666 0.5161; 0.9895 0.6671 0.7458; 0.1614 0.9247 0.7475; 0.3248 0.1832 0.2617; 0.5130 0.4131 0.2587; 0.5101 0.2526 0.4990; 0.3485 0.4984 0.0012; 0.5064 0.7485 0.9992; 0.5049 0.9201 0.2557; 0.5141 0.7448 0.5055; 0.4999 0.9161 0.7441; 0.8350 0.2585 0.9988; 0.6672 0.1599 0.2495; 0.6695 0.9938 0.5030; 0.8276 0.2314 0.4835; 0.6781 0.1667 0.7431; 0.8369 0.7521 0.0002; 0.8392 0.9141 0.2538; 0.6978 0.5052 0.5125; 0.6785 0.6734 0.7588; 0.8400 0.9155 0.7452", "Be": "0.1451 0.2184 0.5092; 0.1589 0.4254 0.7592; 0.0050 0.6767 0.2014; 0.8263 0.4662 0.8032; 0.6697 0.5037 0.0140; 0.7947 0.7708 0.5198", "Sc": "0.1621 0.7555 0.9908; 0.3317 0.0087 0.0027; 0.5055 0.2587 0.9979; 0.3334 0.0072 0.4773; 0.3191 0.1847 0.7226; 0.5195 0.4213 0.7438; 0.3283 0.6678 0.2460; 0.3254 0.4748 0.4898; 0.3345 0.6579 0.7430; 0.6724 0.9972 0.9876; 0.8477 0.4217 0.2450; 0.6776 0.6722 0.2437", "N": "0.9989 0.0031 0.1902; 0.1590 0.2511 0.1888; 0.0020 0.1568 0.4378; 0.0001 0.0047 0.6892; 0.1220 0.2788 0.6648; 0.9967 0.1723 0.9370; 0.1713 0.4198 0.9681; 0.0189 0.5244 0.1851; 0.1525 0.7589 0.1983; 0.1500 0.9097 0.4421; 0.9976 0.4978 0.7348; 0.1521 0.7564 0.6961; 0.9879 0.6672 0.9343; 0.1566 0.9324 0.9350; 0.3299 0.0101 0.2277; 0.5003 0.2470 0.2116; 0.3167 0.2031 0.4576; 0.5256 0.4192 0.4573; 0.3304 0.9945 0.6885; 0.5163 0.2421 0.6874; 0.3213 0.1818 0.9316; 0.5147 0.4338 0.9501; 0.3392 0.4814 0.2106; 0.4975 0.7655 0.1888; 0.3347 0.6669 0.4652; 0.5120 0.9071 0.4461; 0.3150 0.4780 0.6937; 0.5148 0.7512 0.6944; 0.3438 0.6597 0.9565; 0.4939 0.9075 0.9331; 0.6696 0.9967 0.1989; 0.8331 0.2376 0.1922; 0.6611 0.1557 0.4403; 0.8505 0.4016 0.4593; 0.6707 0.9984 0.6969; 0.8366 0.2433 0.6753; 0.6826 0.1748 0.9317; 0.8286 0.4250 0.9627; 0.6619 0.4961 0.1925; 0.8581 0.7572 0.1881; 0.6811 0.6686 0.4550; 0.8304 0.9101 0.4471; 0.6998 0.5134 0.7021; 0.8358 0.7555 0.6835; 0.6728 0.6703 0.9530; 0.8503 0.9116 0.9342"}}, "notes_on_the_results": {"doubts": ["The methods disagree widely on the wurtzite phase's d33 with its plane clamped, in pm/V: from -1.68 to 14.32."]}, "run_times": ["one phase's search with PET-MAD, and its r²SCAN+rVV10 relaxations in our DFT code, 2 runs (94 atoms): 813 to 2,161 s each on 8 vCPUs (AMD EPYC).", "r²SCAN+rVV10 relaxations and responses to fields and strains, for 1 phase, in our DFT code (94 atoms): 825 s on 16 vCPUs (AMD EPYC).", "the phases relaxed again in r²SCAN, in our DFT code, with steps from PET-MAD (94 atoms): 103 s on 8 vCPUs (AMD EPYC).", "the phases relaxed again in PBEsol, in our DFT code, with steps from PET-MAD (94 atoms): 500 s on 8 vCPUs (AMD EPYC).", "PBEsol relaxations and responses to fields and strains, for 1 phase, in our DFT code (94 atoms): 447 s on 16 vCPUs (AMD EPYC).", "the phases relaxed again in LDA, in our DFT code, with steps from PET-MAD (94 atoms): 215 s on 8 vCPUs (AMD EPYC).", "LDA relaxations and responses to fields and strains, for 1 phase, in our DFT code (94 atoms): 294 s on 16 vCPUs (Intel Xeon).", "HSE06 relaxations and responses to fields and strains, for 1 phase, in our DFT code (94 atoms): 142 s on one H200."]}